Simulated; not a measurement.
{"formula": "K3AlP2", "space_group": "P-1", "property": "point defect", "of": {"defect": "S on P's site", "site": ["P", "2i", 0.406, 0.4092, 0.9604]}, "method": {"name": "r²SCAN+rVV10 supercell at one k-point, searched from several starting structures in PBEsol, corrected for its size, and set against HSE06's band edges", "program": "VASP 6.6.1, with our DFT code for the band edges and the permittivity, and pydefect 0.10.1 for the correction"}, "caution": "Some of these results are doubtful; see the notes after them.", "structure": {"cell": {"a": 8.789, "b": 11.744, "c": 15.141, "alpha": 72.58, "beta": 73.25, "gamma": 71.86}, "sites": [["K", "2i", 0.0134, 0.3792, 0.0851], ["K", "2i", 0.0092, 0.425, 0.6597], ["K", "2i", 0.0367, 0.0813, 0.2432], ["K", "2i", 0.1552, 0.0842, 0.807], ["K", "2i", 0.1785, 0.9197, 0.4719], ["K", "2i", 0.2809, 0.2485, 0.8818], ["K", "2i", 0.31, 0.7624, 0.1821], ["K", "2i", 0.3222, 0.398, 0.194], ["K", "2i", 0.326, 0.6217, 0.482], ["K", "2i", 0.3371, 0.573, 0.7448], ["K", "2i", 0.4642, 0.9004, 0.6504], ["K", "2i", 0.4796, 0.1075, 0.0874], ["Al", "2i", 0.0927, 0.8574, 0.9912], ["Al", "2i", 0.1399, 0.2669, 0.4462], ["Al", "2i", 0.3434, 0.6114, 0.9904], ["Al", "2i", 0.3491, 0.2213, 0.5748], ["P", "2i", 0.0126, 0.7072, 0.6568], ["P", "2i", 0.0911, 0.6615, 0.1056], ["P", "2i", 0.1363, 0.1286, 0.5918], ["P", "2i", 0.1722, 0.0128, 0.0377], ["P", "2i", 0.2805, 0.7803, 0.8576], ["P", "2i", 0.3422, 0.3688, 0.4307], ["P", "2i", 0.406, 0.4092, 0.9604], ["P", "2i", 0.4954, 0.828, 0.318]], "relaxed_in": "r²SCAN+rVV10", "starting_structure": "a measured one from the Crystallography Open Database"}, "values": {"host_band_gap_eV": 1.41, "stable_charges": [1, 0], "further_charges_may_be_stable": true, "transition_levels": [{"charges": "+1/0", "above_valence_band_eV": 1.25, "below_conduction_band_eV": 0.15}], "formation_energy_with_fermi_level_at_valence_band_top_eV": {"+1": -0.4, "0": 0.85, "-1": 2.58}, "formation_energy_with_fermi_level_in_mid_gap_eV": 0.3, "growth_for_these_energies": {"favours_the_defect": "most", "chemical_potentials_from_elements_at_0_K_eV": {"S": -3.81, "P": -1.75}, "in_equilibrium_with": ["elemental K", "solid K₃Al₂P₃ (structure by analogy)", "solid K₂S from the Materials Project"]}, "unpaired_electrons": {"+1": 0, "0": 1}, "capture_of_a_carrier": {"charge_before": 0, "captures": "hole", "zero_phonon_line_eV": 1.25, "relaxation_energy_eV": 0.66, "mean_phonon_energy_meV": 25, "huang_rhys_factor": 26.9, "classical_barrier_to_nonradiative_capture_eV": 0.13, "emission_peak_if_radiative_eV": 0.59, "emission_width_at_300_K_eV": 0.45}}, "ground_state": {"method": "r²SCAN+rVV10", "program": "our DFT code", "energy_above_hull_meV_per_atom": 0, "magnetic_order": "none"}, "notes_on_the_results": {"notes": ["Charges from +1 to −1 were calculated, in a supercell of 96 atoms whose images lie 12.3 Å apart. There, at one mean-value k-point, away from Γ, VASP relaxed 13 defect structures with PBEsol, and then, with r²SCAN+rVV10, the best at each charge that the defect held. A relaxation stops, often at its first step in the second functional, once it is predicted to gain under 4 meV more in the first or 8 meV in the second, and that gain is counted. One that runs out of steps may have up to 50 meV left. The size correction (after Kumagai and Oba) uses a static permittivity of 8.7 to 13.0 by axis. Of three sites it is on the one that is lowest at a charge of +1, by 0.01 and 0.44 eV in PBEsol. Its other charges were started only there, and on another site its levels may differ. Of the eight sites that P has, only three were calculated.", "Aligned by the mean electrostatic potential, HSE06's valence-band top lies 0.29 eV below r²SCAN+rVV10's, and its conduction-band bottom 0.11 eV above r²SCAN+rVV10's, whose gap is 1.01 eV with the supercell's settings. Unless it is said below, a deep level stays put while those edges move, so its depth changes by that edge's shift.", "No negative state was found to be stable in the gap (though the crossing (0/−1) lies only 0.32 eV inside the conduction band).", "At a charge of +1, it has 2 Al at 2.44 Å and 5 K at 3.11 to 3.63 Å, where P had 2 Al at 2.42 to 2.44 Å and 5 K at 3.09 to 3.45 Å. At a charge of 0, with one unpaired electron and 58% of the atoms' spin on one Al, three K and one P, it has 2 Al at 2.42 to 2.45 Å and 4 K at 3.08 to 3.50 Å, where P had 2 Al at 2.42 to 2.44 Å and 5 K at 3.09 to 3.45 Å (of which 1 K is now 3.70 Å away).", "At a charge of 0 the defect can capture a hole from the valence-band top, which frees 1.25 eV. The atoms then move, by 7.8 amu^½ Å in mass-weighted distance, and give 0.66 eV to phonons, so the emission peaks at 0.59 eV. Of that relaxation, 0.10 eV is the correction for the cell's size, mostly for the ions' polarisation beyond it. The motion and its forces are only those within the cell. By the forces that set off that motion, the phonons' mean energy is 25 meV, and so the Huang–Rhys factor is 27. That makes the band 0.30 eV wide at half its height in the cold, and 0.45 eV at 300 K. The two states' parabolas cross 0.13 eV up, which is the classical barrier to capture without light. Any error in HSE06's gap passes into these energies. Stiff modes rule the phonons' mean energy, so the Huang–Rhys factor is a lower bound. The hole is taken from its band's edge, though by this method it first traps itself in this crystal, by perhaps 0.18 eV, which would lower the zero-phonon line by as much. In our tests in GaN, this method's emission peaks were 0.15 to 0.9 eV too low.", "At a charge of −1 the extra electrons spread widely from each of the search's usual starting structures that settled in PBEsol, whose conduction band lies too low. So four distorted starting structures were relaxed again at a k-point where that band lies 0.33 eV higher. None gave a settled structure with those electrons localised in the gap. A DX centre isn't ruled out.", "With the Fermi level less than 0.40 eV above the valence-band top its energy is below zero, so it would form until it had pushed the Fermi level back.", "At a charge of −1, where it isn't stable, the last carriers may be the band's own, which only so small a cell holds near the defect. Only the nearest neighbours are listed, so longer bonds may be left out.", "The remaining notes are on the crystal's structure and ground state.", "An estimate puts this formula's other structure higher. It rests on a stored DFT result in our DFT code's r²SCAN, shifted by a fit to the scale of our DFT code's r²SCAN+rVV10. Only the shift depends on a structure that a learned potential relaxed.", "At its size, the gap in r²SCAN+rVV10 is typically 20 to 40% too narrow, by our tests, and can be under half the real one."], "on_the_method": {"known_error": "Twenty donors' levels were 0.15 eV from measured ones on average, but the seven deeper than 0.1 eV were 0.4 off and the worst 1.4; formation energies were 0.5 eV off for Schottky and Frenkel pairs, nearly all in halides, and a like calculation of neutral oxygen vacancies was 0.8 eV off."}}, "run_times": {"this_property": ["Our DFT code, r²SCAN single point, 2 runs (48 atoms): 13 s (8 k-points) and 27 s (32 k-points) on 16 vCPUs (AMD EPYC).", "Our DFT code, r²SCAN single point with band energies, 3 runs (48 atoms): from 16 s (8 k-points, bands at 7 k-points) to 35 s (8 k-points, bands at 40 k-points) on 16 vCPUs, summing to 72 s.", "Our DFT code, HSE06 single point (48 atoms, 4 k-points): 3.8 min on 32 vCPUs (Intel Xeon).", "Our DFT code, r²SCAN DFPT Γ-point phonons, permittivity and Born charges with their ground state (48 atoms, 18 k-points, further k-points of its own for the field's response): 13 min on 16 vCPUs (Intel Xeon).", "pydefect, finite-size charge corrections, 14 runs: 2 to 3 s each on 4 vCPUs, summing to 29 s.", "Its runs, timed or not, include those on the perfect crystal, and any on an element, but not those behind its hull of competing phases."]}}